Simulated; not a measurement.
{"formula": "BaHf2F11", "space_group": "Ibam", "property": "band gap", "method": {"name": "HSE06, without phonons or spin–orbit coupling", "program": "dft", "known_error": "In our tests HSE06 and r²SCAN disagreed on which magnets are half-metals, as on Co₂MnSi and Co₂FeSi, and we have no test of one spin's gap against measurement."}, "notes": ["HSE06 exaggerates a metal's splitting of the spins, and can make a half-metal of one that really has no such gap, or no moments.", "The calculation keeps the crystal's symmetry, so it could miss a gap that needs orbitals or charges to order, or atoms to pair.", "The remaining notes are on the crystal's structure and ground state.", "r²SCAN can give a metal moments that are too large, or that the real one lacks, and can choose the wrong order."], "caution": "The crystal's structure or ground state is in some doubt; see the notes after the results.", "values": {"band_gap_eV": 0.0, "gap_of_one_spin_eV": 9.34, "sizes_of_the_largest_moments_within_atomic_spheres_μB": {"F": 0.16}}, "structure": {"cell": {"a": 7.806, "b": 10.411, "c": 12.194}, "sites": [["Ba", "4a", 0, 0, 0.25], ["Hf", "8j", 0.1269, 0.3214, 0], ["F", "4d", 0.5, 0, 0], ["F", "8j", 0.1351, 0.718, 0], ["F", "16k", 0.1002, 0.1945, 0.1234], ["F", "16k", 0.2471, 0.0813, 0.3833]], "relaxed_in": "r²SCAN", "starting_structure": "a calculated one from the Alexandria database"}, "ground_state": {"method": "r²SCAN", "program": "dft", "energy_above_hull_meV_per_atom": 106, "band_gap_eV": 0.0, "band_gap_with_spin_orbit_eV": 0.0, "magnetic_order": "ferromagnetic", "kind_of_order_is_decided_in_this_method": false}, "notes_on_the_results": {"notes": ["The bands touch, cross or nearly do, so any gap is under 0.05 eV.", "The band edges aren't followed once the gap has closed, so how far the bands overlap or have crossed is unknown.", "It is a half-metal in HSE06: the majority spin has a gap of 9.34 eV, with the Fermi level about 0.5 eV above the gap's lower edge.", "In r²SCAN it is a half-metal too.", "The remaining notes are on the crystal's structure and ground state.", "The magnetic order is undecided, since a rougher run with opposed spins, which are slight within the atomic spheres, ended near or below parallel spins and wasn't followed up.", "The ground state's Fermi level lies about 0.1 eV below a gap of about 7.5 eV, with 2 holes between them for every 28 atoms. The crystal's carriers and moments are those of holes in its anions' p bands. A functional without exact exchange spreads such holes too far, and so can a hybrid on the same symmetric structure. A real crystal would probably trap them, on single anions or in bonds between two, and not be a magnetic metal."]}, "run_times": {"this_property": ["HSE06 single point with band energies (28 atoms, 45 k-points, bands at 13 k-points, spin-polarised): 2.0 min on 32 vCPUs (AMD EPYC)."]}}